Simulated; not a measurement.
{"series": "Core levels of the products of the adsorption of O3 on Ru(0001)", "what_changes": "how the surface is ended", "about": "These values are gathered from the members' own records, and the series may have further members that aren't given here. A pair of members is compared in the methods that have both. The methods disagree on it if two put it in opposite orders, each by more than any stated margin, and it's otherwise too close to tell if one is within that margin. Signs are counted likewise. A percentage is null where the mean size is within the margin. Agreement between methods doesn't show that they're right.", "quantities": [{"quantity": "O 1s binding energy from the Fermi level, in eV", "methods_and_checks": ["Plane-wave PAW DFT in VASP 6.6.1, as the difference of total energies with and without a core hole, corrected on a surface for the hole's periodic images. Each functional takes the same structure, which r²SCAN+rVV10 in our DFT code relaxed, mostly from a learned potential's proposal. Each element's binding energies are tied to one measured line, so the functionals' agreement on their size shows little, and it's their changes between members that test them. The runs have a frozen core, and on our test molecules r²SCAN's 2p shifts of Al, Si, P and S were on average 6 to 7% larger than all-electron PySCF's, by up to 0.6 eV, and some metals' were off by as large a share or more. A small shift whose initial- and final-state parts nearly cancel can be off by a larger one. A member with unlike atoms of an element gives the sort that its note names. Unless the quantity names an element, that atom can be of another element from one member to the next, as the one that binds comes first. Outside metals each face has its own zero, its vacuum level, so a change of binding energy between faces includes that of their potentials, and spectra wouldn't show it as it stands. Members can differ in their site and coverage, and their own records have the known errors."], "members": [{"member": "bare Ru(0001)", "note": "1s of O, bonded to 3 Ru of the surface; its own record has a doubt", "r²SCAN": 530.14, "RPBE": 530.27, "PBEsol": 530.49}, {"member": "Ru(0001), with a full layer of H in fcc hollows", "note": "1s of O, bonded to 3 Ru of the surface", "r²SCAN": 529.81, "RPBE": 529.94, "PBEsol": 530.2}, {"member": "Ru(0001), with a quarter layer of O in hcp hollows (2×2)", "note": "1s of O, bonded to 3 Ru of the surface", "r²SCAN": 530.0, "RPBE": 530.13, "PBEsol": 530.36}], "agreement": {"margin": 0.1, "all methods": {"on_each_member's_sign": {"agree": 3, "disagree": 0}, "on_each_pair's_order": {"agree": 3, "disagree": 0}}, "RPBE against r²SCAN": {"on_each_member's_sign": {"agree": 3, "disagree": 0}, "on_each_pair's_order": {"agree": 3, "disagree": 0}, "mean_difference": 0.13, "mean_absolute_difference_as_percent_of_the_mean_size": 0.0, "mean_absolute_difference_in_changes_between_members_as_percent_of_their_mean_size": 0.0}, "PBEsol against r²SCAN": {"on_each_member's_sign": {"agree": 3, "disagree": 0}, "on_each_pair's_order": {"agree": 3, "disagree": 0}, "mean_difference": 0.367, "mean_absolute_difference_as_percent_of_the_mean_size": 0.1, "mean_absolute_difference_in_changes_between_members_as_percent_of_their_mean_size": 12.1}}}, {"quantity": "shift from free O3's O bonded to O, in eV", "methods_and_checks": ["Plane-wave PAW DFT in VASP 6.6.1, as the difference of total energies with and without a core hole, corrected on a surface for the hole's periodic images. Each functional takes the same structure, which r²SCAN+rVV10 in our DFT code relaxed, mostly from a learned potential's proposal. Each element's binding energies are tied to one measured line, so the functionals' agreement on their size shows little, and it's their changes between members that test them. The runs have a frozen core, and on our test molecules r²SCAN's 2p shifts of Al, Si, P and S were on average 6 to 7% larger than all-electron PySCF's, by up to 0.6 eV, and some metals' were off by as large a share or more. A small shift whose initial- and final-state parts nearly cancel can be off by a larger one. A member with unlike atoms of an element gives the sort that its note names. Unless the quantity names an element, that atom can be of another element from one member to the next, as the one that binds comes first. Outside metals each face has its own zero, its vacuum level, so a change of binding energy between faces includes that of their potentials, and spectra wouldn't show it as it stands. Members can differ in their site and coverage, and their own records have the known errors."], "members": [{"member": "bare Ru(0001)", "note": "1s of O, bonded to 3 Ru of the surface; counted from free O3's O bonded to O; its own record has a doubt", "r²SCAN": -6.56, "RPBE": -6.44, "PBEsol": -6.11}, {"member": "Ru(0001), with a full layer of H in fcc hollows", "note": "1s of O, bonded to 3 Ru of the surface; counted from free O3's O bonded to O", "r²SCAN": -6.93, "RPBE": -6.8, "PBEsol": -6.55}, {"member": "Ru(0001), with a quarter layer of O in hcp hollows (2×2)", "note": "1s of O, bonded to 3 Ru of the surface; counted from free O3's O bonded to O", "r²SCAN": -6.54, "RPBE": -6.42, "PBEsol": -6.11}], "agreement": {"margin": 0.1, "all methods": {"on_each_member's_sign": {"agree": 3, "disagree": 0}, "on_each_pair's_order": {"agree": 2, "disagree": 0, "too_close_to_tell": 1}}, "RPBE against r²SCAN": {"on_each_member's_sign": {"agree": 3, "disagree": 0}, "on_each_pair's_order": {"agree": 2, "disagree": 0, "too_close_to_tell": 1}, "mean_difference": 0.123, "mean_absolute_difference_as_percent_of_the_mean_size": 1.8, "mean_absolute_difference_in_changes_between_members_as_percent_of_their_mean_size": 2.6}, "PBEsol against r²SCAN": {"on_each_member's_sign": {"agree": 3, "disagree": 0}, "on_each_pair's_order": {"agree": 2, "disagree": 0, "too_close_to_tell": 1}, "mean_difference": 0.42, "mean_absolute_difference_as_percent_of_the_mean_size": 6.3, "mean_absolute_difference_in_changes_between_members_as_percent_of_their_mean_size": 17.9}}}, {"quantity": "shift from the substrate's own line, of a surface atom that the species has changed, in eV", "methods_and_checks": ["Plane-wave PAW DFT in VASP 6.6.1, as the difference of total energies with and without a core hole, corrected on a surface for the hole's periodic images. Each functional takes the same structure, which r²SCAN+rVV10 in our DFT code relaxed, mostly from a learned potential's proposal. Each element's binding energies are tied to one measured line, so the functionals' agreement on their size shows little, and it's their changes between members that test them. The runs have a frozen core, and on our test molecules r²SCAN's 2p shifts of Al, Si, P and S were on average 6 to 7% larger than all-electron PySCF's, by up to 0.6 eV, and some metals' were off by as large a share or more. A small shift whose initial- and final-state parts nearly cancel can be off by a larger one. A member with unlike atoms of an element gives the sort that its note names. Unless the quantity names an element, that atom can be of another element from one member to the next, as the one that binds comes first. Outside metals each face has its own zero, its vacuum level, so a change of binding energy between faces includes that of their potentials, and spectra wouldn't show it as it stands. Members can differ in their site and coverage, and their own records have the known errors."], "members": [{"member": "bare Ru(0001)", "note": "3d5/2 of surface Ru bonded to 9 Ru, and to O of the species; its own record has a doubt", "r²SCAN": -0.03, "RPBE": -0.04, "PBEsol": -0.03}, {"member": "Ru(0001), with a full layer of H in fcc hollows", "note": "3d5/2 of surface Ru bonded to H and 9 Ru, and to O of the species", "r²SCAN": 0.02, "RPBE": 0.02, "PBEsol": 0.02}, {"member": "Ru(0001), with a quarter layer of O in hcp hollows (2×2)", "note": "3d5/2 of surface Ru bonded to 9 Ru, and to O of the species", "r²SCAN": -0.14, "RPBE": -0.13, "PBEsol": -0.12}], "agreement": {"margin": 0.1, "all methods": {"on_each_member's_sign": {"agree": 1, "disagree": 0, "too_close_to_tell": 2}, "on_each_pair's_order": {"agree": 1, "disagree": 0, "too_close_to_tell": 2}}, "RPBE against r²SCAN": {"on_each_member's_sign": {"agree": 1, "disagree": 0, "too_close_to_tell": 2}, "on_each_pair's_order": {"agree": 1, "disagree": 0, "too_close_to_tell": 2}, "mean_difference": 0.0, "mean_absolute_difference_as_percent_of_the_mean_size": null, "mean_absolute_difference_in_changes_between_members_as_percent_of_their_mean_size": 12.5}, "PBEsol against r²SCAN": {"on_each_member's_sign": {"agree": 1, "disagree": 0, "too_close_to_tell": 2}, "on_each_pair's_order": {"agree": 1, "disagree": 0, "too_close_to_tell": 2}, "mean_difference": 0.00667, "mean_absolute_difference_as_percent_of_the_mean_size": null, "mean_absolute_difference_in_changes_between_members_as_percent_of_their_mean_size": 12.5}}}]}